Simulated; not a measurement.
{"material": "amorphous Ti₄₁Sr₃₁Zr₂₈ oxide", "family": "amorphous high-κ oxides", "design": {"base": "Ti", "second": "Zr", "second_percent": 28, "third": "Sr", "third_percent": 31, "fourth": null, "fourth_percent": 0, "nitrogen": 0}, "nominal_atomic_percent": {"O": 62.83, "Sr": 11.52, "Ti": 15.24, "Zr": 10.41}, "method": "The learned potential PET-MAD-S 1.6 cooled 6 melts of about 99 atoms (starting temperature 3800 to 4300 K) at 84 to 94 K/ps, with its pressure corrected to DFT's, to 45% of their starting temperature, and then to 300 K in a few ps. r²SCAN+rVV10 then relaxed each glass's atoms and volume at 0 K. Springs kept the hot anions from pairing. So fast a quench leaves more disorder than a real glass has, and the composition may really crystallise or unmix. VASP then calculated the cells in r²SCAN+rVV10 at one k-point, without spin. A cell counts as relaxed if no force is over 0.15 eV/Å. A learned potential proposes how the ions follow a strain or a field, and directions in which it slides are pinned. That can leave one cell's modulus a fifth too high. The moduli are Voigt's averages, an upper bound. Neighbours are counted within 1.32 times the cation's usual distance to its three nearest anions, and their means are over the cations. The mean bond length averages each kind of bond's median. The formation energy is from the elements' crystals and molecules, whose runs had their own cutoff and k-meshes, with no correction. The electrons' responses are plain r²SCAN's. The spectrum is of independent electrons on a finer mesh, with the empty bands raised by HSE06's shift. Tauc's line is fitted where α is 30,000 to 200,000 per cm, and no gap is given where it ends well below the cells' lowest transitions. The index is at 633 nm, from ε∞ in a finite field, with that spectrum's dispersion.", "check_against_measurements": {"summary": "Against measurements on dense films and bulk glasses of oxides and oxynitrides, this method's mean error, and its root-mean-square error in a change, were: density 1% low and 5% (45 cases); Young's modulus 18% low and 21% (29 cases); index 1% high and 3% (34 cases); dielectric constant κ 3% low and 37% (76 cases); Tauc gap 13% low and 23% (31 cases, and 1 with no value). Over amorphous materials of all sorts, they were 1% high and 2% for 50 bond lengths, and 1% high and 13% for 53 coordination numbers. No formation energy or thermal conductivity was compared.", "properties": {"density": {"bar": "met", "least_change_taken_as_resolved": "12%"}, "Young's modulus": {"bar": "missed, with an error in a change of 21% (23% among films), against a bar of 11% and 64% for predicting no change", "least_change_taken_as_resolved": "26%"}, "refractive index": {"bar": "missed, with an error in a change of 4.1% among films, against a bar of 3.5% and 19% for predicting no change", "least_change_taken_as_resolved": "7%"}, "dielectric constant κ": {"bar": "missed, with an error in a change of 37% (45% among films), against a bar of 15% and 90% for predicting no change", "least_change_taken_as_resolved": "57%"}, "Tauc gap": {"bar": "missed, with an error in a change of 23%, against a bar of 9% and 39% for predicting no change", "least_change_taken_as_resolved": "26%"}, "mean bond length": {"bar": "missed, with an error in a change of 2.7% among films, against a bar of 2% and 22% for predicting no change", "least_change_taken_as_resolved": "4%"}, "mean coordination number": {"bar": "missed, with an error in a change of 13% (15% among films), against a bar of 10% and 69% for predicting no change", "least_change_taken_as_resolved": "17%"}}}, "density_g_per_cm3": {"mean": 4.518, "standard_error": 0.025, "cells": 6}, "youngs_modulus_gpa": {"mean": 95.443, "standard_error": 2.742, "cells": 6}, "refractive_index": {"mean": 2.082, "standard_error": 0.011, "cells": 4}, "static_dielectric_constant": {"mean": 19.39, "standard_error": 0.401, "cells": 4}, "tauc_gap_ev": {"mean": 4.558, "standard_error": 0.098, "cells": 4}, "mean_coordination": {"mean": 6.218, "standard_error": 0.04, "cells": 6}, "mean_bond_length_angstrom": {"mean": 2.225, "standard_error": 0.004, "cells": 6}, "formation_energy_ev_per_atom": {"mean": -3.466, "standard_error": 0.005, "cells": 6}, "reuss_lower_bound_on_youngs_modulus_gpa": 85.559, "neighbours": {"O": {"Sr": {"number": 1.382, "median_distance_angstrom": 2.591}, "Ti": {"number": 1.245, "median_distance_angstrom": 1.901}, "Zr": {"number": 1.051, "median_distance_angstrom": 2.127}}, "Sr": {"O": {"number": 7.559, "median_distance_angstrom": 2.591}}, "Ti": {"O": {"number": 5.144, "median_distance_angstrom": 1.901}}, "Zr": {"O": {"number": 6.306, "median_distance_angstrom": 2.127}}}, "spectrum": {"note": "Near and below the gap it includes the defect states that so fast a quench leaves.", "photon_energy_ev": [3.6, 4.1, 4.6, 5.1, 5.6, 6.1, 6.6, 7.1, 7.6], "epsilon_2": [0.0, 0.0, 0.065, 0.707, 2.283, 3.6, 4.222, 4.618, 4.935]}, "notes_on_the_results": {"remarks": ["HSE06's highest filled and lowest empty levels at Γ, which may be a defect's, lie 4.23, 4.68, 4.54, 4.41 eV apart in the cells. It puts the six levels on each side of the gap 1.21 eV further apart, on average, than r²SCAN does.", "Tauc's line is fitted to the cells' mean r²SCAN spectrum of independent electrons, raised by that much, where α is 30,000 to 200,000 cm⁻¹. α first reaches 10,000 cm⁻¹ at 4.70 eV and 100,000 cm⁻¹ at 5.25 eV.", "The cells' own indices are 2.052, 2.077, 2.092, 2.105, and those cells' mean density is 4.522 g/cm³."]}, "run_times": ["melt and quench on the learned potential PET-MAD-S 1.6 (with VASP's single points, to correct its pressure), 6 runs (97 to 102 atoms): 7,064 to 11,314 s each on 4 vCPUs (AMD EPYC).", "r²SCAN+rVV10 relaxation in VASP, 6 runs (97 to 102 atoms): 331 to 3,085 s each on 16 vCPUs (AMD EPYC, Intel Xeon).", "r²SCAN response to a field in VASP, 4 runs (97 to 102 atoms): 992 to 2,251 s each on 16 vCPUs (AMD EPYC, Intel Xeon).", "r²SCAN+rVV10 force constants in VASP, 4 runs (97 to 102 atoms): 685 to 1,008 s each on 16 vCPUs (AMD EPYC, Intel Xeon).", "r²SCAN+rVV10 elastic constants in VASP, 6 runs (97 to 102 atoms): 1,015 to 1,769 s each on 16 vCPUs (AMD EPYC, Intel Xeon).", "HSE06 levels in VASP, 4 runs (97 to 102 atoms): 234 to 535 s each on 16 vCPUs (AMD EPYC, Intel Xeon).", "r²SCAN optical spectrum in VASP, 4 runs (97 to 102 atoms): 687 to 1,266 s each on 16 vCPUs (AMD EPYC, Intel Xeon)."]}